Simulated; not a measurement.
{"formula": "NaCeVO5", "space_group": "C2/c", "property": "spin–orbit splittings at the band edges", "method": {"name": "r²SCAN with spin–orbit coupling", "program": "dft", "known_error": "In our tests on 11 semiconductors with no atom heavier than tellurium, r²SCAN's split-off energies were typically 5% under the measured ones (in Carrier and Wei, arXiv:cond-mat/0403409), while its gaps are usually too narrow, and its spin splittings have had only one test against measurement (Sakano et al., arXiv:1205.3005)."}, "notes": ["The bands, and so the gap, were made self-consistent with spin–orbit coupling, with no atom moved.", "The crystal has an inversion, which with time reversal keeps every level twofold, so no band's spins are split.", "Coordinates of k are in the reciprocal axes of the conventional cell.", "The remaining notes are on the crystal's structure and ground state.", "In our tests on thirteen oxides of pentavalent V, the gap in r²SCAN was from 13% narrower than the measured one to 30% wider, and more often wider."], "caution": "The crystal's structure or ground state is in some doubt; see the notes after the results.", "structure": {"cell": {"a": 7.279, "b": 9.37, "c": 7.815, "beta": 112.38}, "sites": [["Na", "4e", 0, 0.3334, 0.25], ["Ce", "4a", 0, 0, 0], ["V", "4e", 0, 0.6725, 0.25], ["O", "4e", 0, 0.0861, 0.25], ["O", "8f", 0.11, 0.2204, 0.638], ["O", "8f", 0.1694, 0.4375, 0.9054]], "relaxed_in": "r²SCAN", "starting_structure": "a calculated one from the Alexandria database"}, "values": {"r²SCAN_gap_without_the_coupling_eV": 2.36, "r²SCAN_gap_with_the_coupling_eV": 2.24, "valence_top_at": "near k = (0.64, 0.01, 0.02)", "conduction_bottom_at": "Γ", "valence_spin_splitting_meV": 0, "valence_spin_splitting_coefficient_α_eV_Å": 0, "conduction_spin_splitting_meV": 0, "conduction_spin_splitting_coefficient_α_eV_Å": 0}, "ground_state": {"method": "r²SCAN", "program": "dft", "energy_above_hull_meV_per_atom": 66, "magnetic_order": "none"}, "notes_on_the_results": {"notes": ["Without the coupling, the conduction edge at the zone-boundary point k = (0, 1, 0) has three levels within 64 meV. With it, the second pair of levels there lies 27 meV higher than the first, and the third 96 meV higher. The closest fit to one threefold level has a split-off energy of 65 meV, with the reverse of the coupling's sign in p orbitals. That doesn't count as a value, since they may be unrelated f levels of Ce.", "Without the coupling, the valence edge isn't a threefold level that lies clear of the other bands, so it gets no split-off energy.", "The remaining notes are on the crystal's structure and ground state.", "The crystal's relaxation moved far from the starting structure."]}, "run_times": {"this_property": ["r²SCAN+SOC single point with band energies (16 atoms, 45 k-points, with a search for the band edges over many further k-points): 26 s on 16 vCPUs (Intel Xeon)."]}}